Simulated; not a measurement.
{"formula": "Cu2GeO3", "space_group": "Imm2", "property": "plasma frequency and Fermi velocity", "method": {"name": "r²SCAN", "program": "The DFT code and BoltzTraP2 26.3.1", "known_error": "In our tests on 28 metals, its plasma frequencies missed the measured ones by 13% in the median and were mostly too high, most of all in the magnets Fe and FeSn, at 1.7 and 2.6 times the measured."}, "notes": ["The remaining notes are on the crystal's structure and ground state.", "r²SCAN binds monovalent Cu in oxides too weakly against divalent Cu and the metal, by about 0.1 eV for each Cu atom in our test against measurement. So it makes Cu₂O unstable against CuO and Cu, though the real one is stable.", "r²SCAN puts Cu's and Ag's filled d levels too high, so such a compound's gap is typically 0.8 to 1.5 eV too narrow, and can close."], "caution": "Some of these results are doubtful; see the notes after them.", "values": {"plasma_frequency_eV": null, "rms_fermi_velocity_1e5_m_per_s": null, "resistivity_times_mean_free_path_1e-16_ohm_m2": null}, "structure": {"cell": {"a": 2.997, "b": 10.918, "c": 4.344}, "sites": [["Cu", "4d", 0, 0.28, 0], ["Ge", "2a", 0, 0, 0.032], ["O", "2b", 0, 0.5, 0.3044], ["O", "4d", 0, 0.1342, 0.254]], "relaxed_in": "r²SCAN", "starting_structure": "a calculated one from the Open Quantum Materials Database"}, "ground_state": {"method": "r²SCAN", "program": "dft", "energy_above_hull_meV_per_atom": 200, "magnetic_order": "none"}, "notes_on_the_results": {"notes": ["BoltzTraP2 interpolated the bands from 1455 irreducible k-points. The sums over the Fermi surface are at 300 K, without spin–orbit coupling. The plasma frequency is Drude's, unscreened. All electrons are taken to have one mean free path λ, which isn't calculated. Correlations that make electrons heavier are left out. The figures below failed a check, so they are only a guide, and aren't given as values.", "The plasma frequency is 0.35 eV along a, 0.23 along b and 0.20 along c, with a root mean square of 0.27. The root-mean-square velocity is 1.69 × 10⁵ m/s. On their own k-mesh, these sums have 0.012 states per eV and atom at the Fermi level.", "The resistivity times λ is 931 × 10⁻¹⁶ Ω m² along a, 1800 along b and 2200 along c, with a harmonic mean of 1400. A product of over 999 isn't given as a value, since it is only rough, and the k-mesh's noise can make it far too low.", "With under 0.02 states per eV and atom at the Fermi level the sums are unsure, since the k-meshes may miss or misjudge such small pockets of carriers. The valence and conduction bands overlap by next to nothing, if at all, so the number of carriers depends strongly on the temperature.", "The remaining notes are on the crystal's structure and ground state.", "Another structure of this formula, one built by analogy in space group P2_12_12_1, lies 30 meV per atom below the crystal."]}, "run_times": {"this_property": ["r²SCAN single point with band energies, 3 runs (6 atoms, 800 k-points): from 16 s to 29 s (both of those: bands at 320 k-points) on 4 vCPUs (AMD EPYC), summing to 65 s.", "r²SCAN single point with band energies, 2 runs (6 atoms, 800 k-points): 10 s (bands at 485 k-points) and 16 s (bands at 1,455 k-points) on 16 vCPUs (AMD EPYC).", "BoltzTraP2, band interpolation and Boltzmann transport, 3 runs (6 atoms, 3 bands): from 4 s (210 irreducible k-points) to 11 s (1,455 irreducible k-points) on 4 vCPUs (AMD EPYC), summing to 20 s.", "Together these used 13 vCPU-minutes."]}}